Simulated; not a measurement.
{"formula": "Cu2BeSiTe4", "space_group": "I-42m", "property": "point defect", "of": {"defect": "Be on Si's site"}, "method": {"name": "r²SCAN+rVV10 supercell at one k-point, searched from several starting structures in PBEsol, corrected for its size, and set against HSE06's band edges", "program": "VASP 6.6.1, with our DFT code for the band edges and the permittivity, and pydefect 0.10.1 for the correction", "known_error": "This sort of defect wasn't checked systematically, but donors' levels deeper than 0.1 eV were 0.4 eV from measured ones on average, and anion vacancies' 0.6 eV; formation energies were 0.5 eV off for Schottky and Frenkel pairs, nearly all in halides, and a like calculation of neutral oxygen vacancies was 0.8 eV off."}, "notes": ["Charges from 0 to −2 were calculated, in a supercell of 48 atoms whose images lie 10.9 Å apart. There, at one mean-value k-point, away from Γ, VASP relaxed eight defect structures with PBEsol, and then, with r²SCAN+rVV10, the best at each charge that the defect held. A relaxation stops, often at its first step in the second functional, once it is predicted to gain under 4 meV more in the first or 8 meV in the second, and that gain is counted. One that runs out of steps may have up to 50 meV left. The size correction (after Kumagai and Oba) uses a static permittivity of 11.9 to 12.0 by axis.", "Only the nearest neighbours are listed, so longer bonds may be left out.", "The remaining notes are on the crystal's structure and ground state.", "The ground state's two gaps alone don't show whether spin–orbit coupling has inverted the bands.", "r²SCAN+rVV10 puts Cu's and Ag's filled d levels too high, so such a compound's gap is typically 0.6 to 1.1 eV too narrow, and can close.", "With spin–orbit coupling a gap in r²SCAN+rVV10 is usually too narrow, unless the bands are inverted, so it needn't be nearer the real one than the gap without."], "caution": "Some of these results are doubtful; see the notes after them.", "structure": {"cell": {"a": 5.786, "c": 11.838}, "sites": [["Cu", "4d", 0, 0.5, 0.25], ["Be", "2a", 0, 0, 0], ["Si", "2b", 0, 0, 0.5], ["Te", "8i", 0.244, 0.244, 0.1245]], "relaxed_in": "r²SCAN+rVV10", "starting_structure": "a calculated one, made by putting other elements into a structure from the Materials Project or the Crystallography Open Database and relaxing it with the learned potential PET-OMat"}, "values": {"host_band_gap_eV": 0.82, "stable_charges": [0, -1, -2], "further_charges_may_be_stable": true, "transition_levels": [{"charges": "0/-1", "above_valence_band_eV": null, "below_conduction_band_eV": null}, {"charges": "-1/-2", "above_valence_band_eV": 0.14, "below_conduction_band_eV": 0.67}], "formation_energy_with_fermi_level_at_valence_band_top_eV": {"0": null, "-1": 1.1, "-2": 1.24}, "formation_energy_with_fermi_level_in_mid_gap_eV": 0.42, "growth_for_these_energies": {"favours_the_defect": "most", "chemical_potentials_from_elements_at_0_K_eV": {"Be": -0.78, "Si": -0.02}, "in_equilibrium_with": ["the phases into which the crystal would decompose, in its place", "solid BeTe from the Materials Project", "solid Cu₄Si from our own calculations", "solid Si₂Te₃ from our own calculations", "solid Cu₃SiTe₄ from Alexandria"]}, "unpaired_electrons": {"-1": 1, "-2": 0}}, "ground_state": {"method": "r²SCAN+rVV10", "program": "our DFT code", "energy_above_hull_meV_per_atom": 33, "magnetic_order": "none"}, "notes_on_the_results": {"notes": ["Aligned by the mean electrostatic potential, HSE06's valence-band top lies 0.42 eV below r²SCAN+rVV10's, and its conduction-band bottom 0.08 eV above r²SCAN+rVV10's, whose gap is 0.31 eV with the supercell's settings. These values leave out spin–orbit coupling, which narrows the ground state's gap by 0.16 eV. Unless it is said below, a deep level stays put while those edges move, so its depth changes by that edge's shift.", "The level (0/−1) isn't given: a further hole may well be held like the one before it, but this method can't show how deeply. It isn't known whether the defect can turn positive. At a charge of −1 the hole has a wide orbital made of the band's own states, so that hole's energy is counted from the valence-band top, and moves with it from r²SCAN to HSE06.", "At a charge of −2, it has 4 Te at 2.45 Å, where Si had 4 Te at 2.56 Å. At a charge of −1, with one unpaired electron, it has 4 Te at 2.45 Å, where Si had 4 Te at 2.56 Å.", "These energies put the crystal 33 meV per atom above its competing phases of other formulas, so it is taken as level with them, which narrows the chemical potentials' range or fixes them.", "These further numbers aren't settled. By r²SCAN+rVV10's own states, at 0, −1 and −2, (0/−1) lies 0.17 eV inside the valence band. A carrier in a wide orbital is counted from its band edge there, and moves with it from r²SCAN to HSE06. The energy of so spread a hole depends on the cell. At its one k-point, the perfect crystal's highest filled level lies 0.36 eV below the valence-band top.", "These numbers aren't settled, and are only for information. With the Fermi level at the valence-band top, the formation energy came out at 1.06 eV or less at a charge of 0. A bound isn't a run's energy, but that of the next charge with a weakly bound carrier added.", "With the Fermi level less than 0.20 eV below the conduction-band bottom its energy is below zero, so it would form until it had pushed the Fermi level back."]}, "run_times": {"this_property": ["Our DFT code, r²SCAN single point, 2 runs (8 atoms): 6 s (75 k-points) and 17 s (200 k-points) on 4 vCPUs.", "Our DFT code, r²SCAN single point with band energies, 3 runs (8 atoms): from 8 s (5×5×5 k-mesh, bands at 4 k-points) to 18 s (147 k-points, bands at 71 k-points) on 4 vCPUs, summing to 35 s.", "Our DFT code, HSE06 single point with band energies (8 atoms, 75 k-points, bands at 3 k-points): 89 s on 16 vCPUs (AMD EPYC).", "Our DFT code, HSE06 single point (8 atoms, 75 k-points): 22 s on 16 vCPUs (AMD EPYC).", "Our DFT code, r²SCAN DFPT Γ-point phonons, permittivity and Born charges with their ground state (8 atoms, 200 k-points, further k-points of its own for the field's response): 2.7 min on 4 vCPUs (AMD EPYC 9R45).", "pydefect, finite-size charge corrections, 6 runs: 2 s each on 4 vCPUs, summing to 12 s.", "Its runs, timed or not, include those on the perfect crystal, and any on an element, but not those behind its hull of competing phases."]}}